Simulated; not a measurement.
{"formula": "PbP6N12H4", "space_group": "Fmm2", "property": "refractive index and optical absorption", "method": {"name": "r²SCAN by independent particles, moved to HSE06's gap, without excitons, local fields, phonons or spin–orbit coupling", "program": "dft", "known_error": "In our tests on 54 crystals with direct gaps over 1.2 eV, it missed the refractive index measured below the gap by 3% on average, while Abbe numbers were about a quarter too high, and absorption near the edge was often only half the measured."}, "notes": ["If p, d or f levels of Pb form a band edge, spin–orbit coupling mixes them, which can brighten a weak or forbidden transition, though not one that parity forbids, and can shrink the spread between polarisations.", "The onsets share the error of HSE06's gap. In our tests on 56 compounds of Tl, Pb or Bi, HSE06 without spin–orbit coupling missed the measured gap by 0.5 eV on average, and was usually too wide.", "Coordinates of k are in the reciprocal axes of the conventional cell.", "The remaining notes are on the crystal's structure and ground state.", "The gap in r²SCAN is typically 20 to 30% too narrow, by our tests.", "With spin–orbit coupling a gap in r²SCAN is usually too narrow, so it needn't be nearer the real one than the gap without."], "caution": "Some of these results are doubtful; see the notes after them.", "structure": {"cell": {"a": 8.708, "b": 23.028, "c": 4.949}, "sites": [["Pb", "4a", 0, 0, 0.002], ["P", "8c", 0, 0.2145, 0.4437], ["P", "16e", 0.1633, 0.0984, 0.4918], ["N", "8c", 0, 0.0727, 0.5809], ["N", "8c", 0, 0.2285, 0.125], ["N", "16e", 0.148, 0.1717, 0.5187], ["N", "16e", 0.1993, 0.0788, 0.1858], ["H", "16e", 0.2475, 0.1916, 0.0072]], "relaxed_in": "r²SCAN", "starting_structure": "a guess, made by putting other elements into another crystal's structure, and relaxing or resizing it with learned potentials"}, "values": {"refractive_index_at_long_wavelengths": 1.99, "electronic_permittivity": 3.97, "refractive_index_at_589_nm": 2.03, "refractive_index_at_589_nm_by_polarisation": {"along a": 2.02, "along b": 2.04, "along c": 2.03}, "birefringence_at_long_wavelengths": 0.014, "birefringence_at_589_nm": 0.016, "abbe_number": 37, "onset_of_direct_absorption_at_1_per_μm_eV": 5.11, "onset_above_band_gap_eV": 0.18, "onset_of_direct_absorption_at_10_per_μm_eV": 5.8, "direct_absorption_at_589_nm_per_μm": 0, "efficiency_of_an_ideal_solar_cell_0.5_μm_thick_by_direct_absorption_percent": 0.0}, "ground_state": {"method": "r²SCAN", "program": "dft", "energy_above_hull_meV_per_atom": 0, "magnetic_order": "none"}, "notes_on_the_results": {"notes": ["Every transition is moved up by 0.70 eV, which makes the least direct gap 5.08 eV, as in HSE06. The band gap in HSE06 is 4.92 eV, and without phonons nothing is absorbed between the two.", "The transition across r²SCAN's least direct gap, at the zone-boundary point k = (0, 1, 0), is weak: its Kane energy 2|p|²/m is 0.64 eV, as a mean over polarisations (1.9 along a, 0.00 along b and 0.00 along c). The first transition at that point whose mean Kane energy is 1 eV or more lies 0.25 eV higher.", "Some polarisation reaches 1 per μm at 5.08 eV, and at 5.32 eV all of them do, a spread of 0.23 eV. By axis, it is first reached at 5.08 eV along a, 5.32 eV along b and 5.11 eV along c.", "Up to 12 eV, the mean ε₂, smoothed by 0.1 eV, has a peak of 5.5 at 7.8 eV.", "Spin–orbit coupling, which is left out, narrows the least direct gap by 0.73 eV, and may move the onsets by as much."]}, "run_times": {"this_property": ["HSE06 single point (23 atoms, 4×4×4 k-mesh): 23 s on 16 vCPUs (AMD EPYC).", "r²SCAN single point with independent-particle optics (23 atoms, 72 k-points, 113 bands, k·p interpolation between the k-points): 47 s on 4 vCPUs (AMD EPYC).", "r²SCAN single point with independent-particle optics (23 atoms, 72 k-points, 1 k-point for the optics, 37 empty bands): 22 s on 4 vCPUs (AMD EPYC).", "Together these used 11 vCPU-minutes."]}}